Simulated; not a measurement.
{"material": "Al0.67Sc0.33N with La on 2.08% of the cation sites, stress-free", "series": ["Wurtzites with 1 La on cation sites, in a cell of 48 formula units, stress-free: the host changes", "Al0.67Sc0.33N with 1 X on cation sites, in a cell of 48 formula units, stress-free: the element X changes", "Al0.67Sc0.33N with n La on cation sites, in a cell of 48 formula units, stress-free: the number n changes"], "method": "Plane-wave PAW DFT in our DFT code, with static nuclei, in a neutral periodic cell of 48 formula units, Al31Sc16LaN48. Structures were searched with the learned potential PET-MAD, which also proposed the steps, and relaxed on r²SCAN+rVV10's forces at the k-point (¼, ¼, ¼). Values in r²SCAN, PBEsol and LDA are each relaxed again in that functional, on its own lattice, and HSE06's are single points on the r²SCAN+rVV10 structures. Energies, gaps and charges are taken on four k-points that include Γ, after a search for lower electronic states, which also tries spin in the main method, and in the others if the gap is narrow. A gap is between the last filled and the first empty level there, a defect's included. The smooth cutoff is centred at 570 eV, or 510 eV in HSE06. The cell's size and c/a are free, and it keeps its hexagonal shape. The cations are in one fixed quasi-random arrangement. Coordinations are Hoppe's effective ones, with their weighted bond lengths. The dopants' and vacancies' sites aren't searched again in the reversed state, so it can differ in energy. Uniform reversal is a climbing elastic band on which the columns of atoms along c are held in step. The atoms are otherwise free. A barrier is its top over the starting state. That top wasn't tested for a second unstable direction, so a lower way may lie beside it. The polarisation is half the charge that a reversal moves along c, by Berry phases. Those phases, and the images' and the reversed state's energies, are at (¼, ¼, ¼). The steepest slope is the field along c at which the band's own path would run downhill throughout. Nothing is relaxed in a field, so it only estimates the intrinsic coercive field. Real films switch by nuclei and moving walls, at lower fields. The free path holds no atoms, and its barrier depends on the cell's size. It was searched with PET-MAD, on which its way between the saddles rests. The other methods have only the saddle that is highest in the main one.", "known_errors": ["The checks against measurements give mean differences, for r²SCAN+rVV10 unless another method is named. Our marks were set beforehand. A value's is in brackets, and changes between compositions or stresses have to be within 50% of their size, with 80% going the right way.", "The polarisation, against the remanent one of AlScN, AlBN, AlYN, AlGdN, GaScN and ZnMgO films: 7% off on 15 values (mark 10%); the changes are 37% off; 6 of 6 go the right way. This met our marks.", "The steepest slope of a uniform reversal's energy against its polarisation, in stress-free cells, against alloy films' coercive fields: 4.0 times as large on 9 values (mark 50%). This missed our marks. In clamped AlScN it's 6 times. Films switch by nuclei and moving walls.", "That slope's relative changes, against those of coercive fields: the changes are 39% off; 12 of 14 go the right way. This met our marks.", "Barriers have no measured values. Other dopants weren't checked, nor the effects of vacancies.", "VASP's r²SCAN+rVV10 differs by 1% on 6 barriers (of 228 meV per formula unit on average).", "In undoped crystals, on 24 barriers (of 409 meV per formula unit on average), the differences from the RPA are 3% for r²SCAN+rVV10, 4% for r²SCAN, 8% for PBEsol, 4% for LDA and 2% for HSE06.", "The free path is searched twice, the second time harder, and the lower sound one is kept. ", "Our DFT code warns that the Berry phases' mesh is coarse, but 2×2×4 k-points changed 7 polarisations by 0.2% at most.", "Another quasi-random arrangement of the dopants changed 12 uniform barriers by 4% on average, and 19 meV per formula unit at most."], "starting_state": {"r²SCAN+rVV10": {"a_A": 3.279, "c_A": 5.015, "c_over_a": 1.529, "mean_u": 0.3959, "least_and_most_buckling_of_a_column_A": [0.28, 0.64], "volume_per_cation_site_A3": 23.34, "by_element": {"Al": {"coordination": 4.0, "bond_A": 1.912, "bader_charge_e": 2.49}, "Sc": {"coordination": 4.0, "bond_A": 2.079, "bader_charge_e": 1.88}, "La": {"coordination": 3.8, "bond_A": 2.311, "bader_charge_e": 1.77}, "N": {"coordination": 3.8, "bond_A": 1.954, "bader_charge_e": -2.27}}}, "gap_eV": {"r²SCAN+rVV10": 3.58, "HSE06": 4.43}}, "uniform_reversal": {"by the layered hexagonal structure": {"motion": "Each buckled layer flattens, and buckles the other way.", "barrier_meV_per_formula_unit": {"r²SCAN+rVV10": 107.5, "r²SCAN": 116.1, "PBEsol": 76.4, "LDA": 71.9, "HSE06": 105.2}, "polarisation_uC_per_cm2": {"r²SCAN+rVV10": 109.4, "r²SCAN": 110.0, "PBEsol": 107.5, "LDA": 107.9}, "steepest_slope_as_a_field_there_and_back_MV_per_cm": {"r²SCAN+rVV10": [14.5, 14.5], "r²SCAN": [15.4, 15.7], "PBEsol": [10.7, 11.0], "LDA": [10.3, 10.4]}, "reversed_state's_energy_meV_per_formula_unit": {"r²SCAN+rVV10": 12.0, "r²SCAN": 11.3, "PBEsol": 10.9, "LDA": 12.4}, "r²SCAN+rVV10": {"anions'_mean_travel_against_the_cations_A": 1.06, "effective_charge_of_an_anion_over_that_travel_e": -3.01, "images": {"charge_switched_uC_per_cm2": [0.0, 7.3, 18.1, 33.7, 56.0, 86.3, 117.3, 142.4, 169.3, 188.6, 202.3, 211.8, 218.7], "energy_meV_per_formula_unit": [0.0, 6.4, 26.9, 58.7, 89.6, 100.9, 102.3, 107.0, 94.1, 65.3, 37.1, 18.6, 12.0], "largest_force_left_eV_per_A": 0.04}}, "top": {"r²SCAN+rVV10": {"a_A": 3.426, "c_A": 4.41, "c_over_a": 1.287, "mean_u": 0.5303, "least_and_most_buckling_of_a_column_A": [-0.16, -0.09], "volume_per_cation_site_A3": 22.41, "by_element": {"Al": {"coordination": 4.2, "bond_A": 1.956, "bader_charge_e": 2.51}, "Sc": {"coordination": 4.6, "bond_A": 2.107, "bader_charge_e": 1.88}, "La": {"coordination": 4.8, "bond_A": 2.319, "bader_charge_e": 1.74}, "N": {"coordination": 4.2, "bond_A": 2.001, "bader_charge_e": -2.28}}}, "gap_eV": {"r²SCAN+rVV10": 1.89, "HSE06": 2.69}}}}, "lowest_free_path_found": {"search": "PET-MAD relaxed 10 paths, towards 1 reversed state. The one that was kept, by its r²SCAN+rVV10 top, began as the route by the layered hexagonal structure, taken by single columns. It has 21 high summits in PET-MAD, of which r²SCAN+rVV10 refined 1.", "barrier_meV_per_formula_unit": {"r²SCAN+rVV10": 72.7, "r²SCAN": 68.5, "PBEsol": 69.4, "LDA": 73.2, "HSE06": 66.7}, "r²SCAN+rVV10": {"barrier_eV_per_cell": 3.49, "barrier_over_the_lowest_uniform_one": 0.68, "columns_at_the_top": {"under a fifth of the way": 9, "on their way": 1, "over four fifths of the way": 14}}, "top": {"r²SCAN+rVV10": {"a_A": 3.288, "c_A": 5.086, "c_over_a": 1.547, "mean_u": 0.5242, "least_and_most_buckling_of_a_column_A": [-0.64, 0.66], "volume_per_cation_site_A3": 23.81, "by_element": {"Al": {"coordination": 3.9, "bond_A": 1.904, "bader_charge_e": 2.49}, "Sc": {"coordination": 4.0, "bond_A": 2.083, "bader_charge_e": 1.88}, "La": {"coordination": 4.2, "bond_A": 2.316, "bader_charge_e": 1.78}, "N": {"coordination": 3.7, "bond_A": 1.949, "bader_charge_e": -2.27}}}, "gap_eV": {"r²SCAN+rVV10": 3.27, "HSE06": 4.09}}}, "changes": {"from": "AlN with Sc on 33.3% of the cation sites, stress-free", "the barrier to uniform reversal by the layered hexagonal structure, in meV per formula unit": {"r²SCAN+rVV10": 25.7, "r²SCAN": 24.9, "PBEsol": 23.7, "LDA": 25.9, "HSE06": 24.9, "methods_agree_on_the_sign": "yes"}, "the barrier on the lowest free path found, in meV per formula unit": {"r²SCAN+rVV10": 12.7, "r²SCAN": 10.4, "HSE06": 9.8, "methods_agree_on_the_sign": "yes"}, "the polarisation that reverses by the layered hexagonal structure, in μC/cm²": {"r²SCAN+rVV10": -1.1, "r²SCAN": -1.3, "PBEsol": -0.9, "LDA": -0.7, "methods_agree_on_the_sign": "yes"}}, "r²SCAN+rVV10_structure_at_the_top_by_the_layered_hexagonal_structure": {"cell_A": [[10.279, 0.0, 0.0], [0.0, 11.869, 0.0], [0.0, 0.0, 8.819]], "fractional_positions": {"Al": "0.9974 0.0110 0.9641; 0.1614 0.2465 0.9609; 0.9975 0.1621 0.2187; 0.9953 0.0081 0.4682; 0.1605 0.2432 0.4705; 0.9946 0.1680 0.7139; 0.1610 0.4091 0.7082; 0.1647 0.9320 0.2166; 0.9923 0.4874 0.4766; 0.9934 0.6661 0.7106; 0.1597 0.9274 0.7139; 0.3318 0.1667 0.2142; 0.5017 0.4163 0.2152; 0.5045 0.2500 0.4607; 0.3340 0.4959 0.9622; 0.5059 0.7452 0.9561; 0.5047 0.9185 0.2178; 0.5078 0.7537 0.4758; 0.5091 0.9156 0.7150; 0.8330 0.2462 0.9583; 0.6697 0.1628 0.2269; 0.6689 0.0004 0.4642; 0.8322 0.2433 0.4740; 0.6698 0.1631 0.7077; 0.8290 0.4111 0.7088; 0.6670 0.5013 0.9648; 0.8344 0.9284 0.2255; 0.6690 0.4975 0.4679; 0.8260 0.7580 0.4770; 0.6719 0.6669 0.7069; 0.8353 0.9259 0.7064", "Sc": "0.1697 0.4008 0.2216; 0.9972 0.4873 0.9521; 0.1668 0.7608 0.9588; 0.1649 0.7612 0.4740; 0.3354 0.9976 0.9683; 0.5070 0.2518 0.9796; 0.3395 0.0025 0.4677; 0.3339 0.1708 0.7202; 0.5089 0.4154 0.7213; 0.3424 0.6711 0.2173; 0.3348 0.4936 0.4709; 0.3370 0.6677 0.7184; 0.6715 0.0011 0.9712; 0.8230 0.3996 0.2226; 0.8262 0.7591 0.9533; 0.6615 0.6695 0.2261", "La": "0.9959 0.6658 0.2167", "N": "0.9991 0.0038 0.2347; 0.1637 0.2280 0.2367; 0.9964 0.1671 0.4862; 0.1555 0.4047 0.4845; 0.9962 0.0067 0.7305; 0.1517 0.2501 0.7296; 0.9968 0.1722 0.9792; 0.1762 0.4071 0.9759; 0.9957 0.4764 0.2435; 0.1831 0.7760 0.2314; 0.9857 0.6587 0.5007; 0.1548 0.9342 0.4856; 0.9964 0.4904 0.7160; 0.1572 0.7625 0.7238; 0.9957 0.6632 0.9521; 0.1532 0.9325 0.9802; 0.3397 0.0040 0.2290; 0.5014 0.2488 0.2335; 0.3357 0.1799 0.4790; 0.5136 0.4095 0.4810; 0.3372 0.9904 0.7288; 0.5158 0.2430 0.7330; 0.3239 0.1729 0.9841; 0.5024 0.4278 0.9830; 0.3422 0.4928 0.2309; 0.5023 0.7649 0.2417; 0.3441 0.6727 0.4828; 0.5159 0.9135 0.4864; 0.3218 0.4904 0.7312; 0.5163 0.7540 0.7260; 0.3435 0.6620 0.9738; 0.5048 0.9015 0.9814; 0.6647 0.0024 0.2375; 0.8341 0.2291 0.2427; 0.6648 0.1637 0.4775; 0.8265 0.4081 0.4871; 0.6706 0.0023 0.7258; 0.8300 0.2458 0.7237; 0.6800 0.1702 0.9912; 0.8186 0.4056 0.9740; 0.6569 0.4945 0.2374; 0.8167 0.7746 0.2470; 0.6673 0.6637 0.4853; 0.8349 0.9258 0.4818; 0.6816 0.5078 0.7294; 0.8285 0.7606 0.7143; 0.6602 0.6607 0.9773; 0.8472 0.9275 0.9861"}}, "run_times": ["one route's r²SCAN+rVV10 relaxations and elastic bands in our DFT code, with starts and steps from PET-MAD (96 atoms): 757 s on 8 vCPUs (AMD EPYC).", "a search for paths with PET-MAD, and its r²SCAN+rVV10 saddles in our DFT code, 2 runs (96 atoms): 1,704 to 4,652 s each on 16 vCPUs (AMD EPYC).", "r²SCAN+rVV10 single points in our DFT code, with a search for lower electronic states and Bader charges (96 atoms): 400 s on 16 vCPUs (AMD EPYC).", "the phases, bands and saddle relaxed again in r²SCAN, in our DFT code, with steps from PET-MAD (96 atoms): 545 s on 8 vCPUs (AMD EPYC).", "r²SCAN single points in our DFT code, with a search for lower electronic states (96 atoms): 122 s on 16 vCPUs (AMD EPYC).", "the phases, bands and saddle relaxed again in PBEsol, in our DFT code, with steps from PET-MAD (96 atoms): 371 s on 8 vCPUs (AMD EPYC).", "PBEsol single points in our DFT code, with a search for lower electronic states (96 atoms): 41 s on 16 vCPUs (AMD EPYC).", "the phases, bands and saddle relaxed again in LDA, in our DFT code, with steps from PET-MAD (96 atoms): 389 s on 8 vCPUs (AMD EPYC).", "LDA single points in our DFT code, with a search for lower electronic states (96 atoms): 40 s on 16 vCPUs (AMD EPYC).", "HSE06 single points in our DFT code, with a search for lower electronic states (96 atoms): 36 s on one H200.", "r²SCAN+rVV10 single points in our DFT code, with a search for lower electronic states and Berry phases (96 atoms): 245 s on 16 vCPUs (AMD EPYC).", "r²SCAN single points in our DFT code, with a search for lower electronic states and Berry phases (96 atoms): 291 s on 16 vCPUs (AMD EPYC).", "PBEsol single points in our DFT code, with a search for lower electronic states and Berry phases (96 atoms): 70 s on 16 vCPUs (AMD EPYC).", "LDA single points in our DFT code, with a search for lower electronic states and Berry phases (96 atoms): 78 s on 16 vCPUs (AMD EPYC)."]}